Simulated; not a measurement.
{"formula": "Ba2BiTaO6", "space_group": "C2/m", "property": "elastic stiffness", "method": {"name": "r²SCAN, from the stresses under strains of about 1% with the atoms relaxed, at 0 K", "program": "dft", "known_error": "In our tests of r²SCAN on semiconductors and insulators without moments, the bulk modulus was typically 6% from the measured one (167 crystals), and the shear modulus 4%, mostly too high (57)."}, "notes": ["The constants are the independent ones, in Voigt's notation, with x along a and y in the plane of a and b.", "The first three moduli are a polycrystal's, as Hill's means of Reuss's and Voigt's bounds, and they give the sound speeds and the Debye temperature. The hydrostatic bulk modulus is a single crystal's, in the limit of zero pressure. The minimum conductivity is Cahill's estimate of what vibrations alone would carry in the same solid fully disordered, at high temperature, and isn't the crystal's.", "An elastically stable crystal can still have unstable vibrations.", "The values leave out spin–orbit coupling.", "The remaining notes are on the crystal's structure and ground state.", "With spin–orbit coupling a gap in r²SCAN is usually too narrow, so it needn't be nearer the real one than the gap without."], "structure": {"cell": {"a": 10.462, "b": 6.046, "c": 6.11, "beta": 125.29}, "sites": [["Ba", "4i", 0.2488, 0, 0.7442], ["Bi", "2a", 0, 0, 0], ["Ta", "2d", 0, 0.5, 0.5], ["O", "4i", 0.2712, 0, 0.2073], ["O", "8j", 0.0347, 0.2678, 0.3073]], "relaxed_in": "r²SCAN", "starting_structure": "a calculated one from the Materials Project"}, "values": {"bulk_modulus_GPa": 137, "shear_modulus_GPa": 46.3, "young_modulus_GPa": 125, "poisson_ratio": 0.35, "elastically_stable": true, "elastic_constants_GPa": {"C11": 227, "C12": 76.1, "C13": 101, "C22": 213, "C23": 111, "C33": 218, "C44": 28.5, "C55": 68.7, "C66": 30.4, "C15": 7.7, "C25": -15.9, "C35": -11.6, "C46": -2.7}, "density_g_per_cm3": 8.01, "hydrostatic_bulk_modulus_GPa": 136, "bulk_modulus_bounds_GPa": [136, 137], "shear_modulus_bounds_GPa": [42.4, 50.2], "universal_anisotropy_index": 0.92, "bulk_over_shear_modulus": 2.95, "young_moduli_along_x_y_z_GPa": [173, 151, 140], "linear_compressibilities_along_x_y_z_per_TPa": [2.53, 2.79, 2.03], "longitudinal_sound_speed_km_per_s": 4.98, "transverse_sound_speed_km_per_s": 2.4, "mean_sound_speed_km_per_s": 2.7, "debye_temperature_K": 321, "minimum_lattice_thermal_conductivity_W_per_m_K": 0.87}, "ground_state": {"method": "r²SCAN", "program": "dft", "energy_above_hull_meV_per_atom": 10, "magnetic_order": "none"}, "notes_on_the_results": {"notes": ["The remaining notes are on the crystal's structure and ground state.", "Without spin–orbit coupling, a wide gap in r²SCAN of an oxide of Bi is typically within about 10% of the measured edge of absorption."]}, "run_times": {"this_property": ["r²SCAN relaxation in a fixed cell for the elastic constants, 7 runs (10 atoms, 5×5×5 k-mesh): from 13 s to 86 s (both of those: 4 steps) on 4 vCPUs, summing to 5.0 min.", "r²SCAN relaxation in a fixed cell for the elastic constants, 2 runs (10 atoms, 5×5×5 k-mesh): 17 s (5 steps) and 18 s (4 steps) on 16 vCPUs (Intel Xeon).", "Together these used 29 vCPU-minutes."]}}